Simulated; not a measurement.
{"formula": "La5In2Sn", "space_group": "I4/mcm", "property": "magnetic ground state among collinear orders", "method": {"name": "r²SCAN", "program": "dft", "known_error": "On metals with no moment on V to Ni or in an f shell in our tests, it told rightly whether a magnet has a net moment or is an antiferromagnet in 4 of 7, gave moments to 7 of 18 that have no magnetic order, and made weak magnets' moments several times too large. Its competing phases and elements may have used any of our builds. Put on one zero, their energies agreed within 0.13 meV per atom in nine of ten, but about one magnetic run in fifty ended in another state."}, "notes": ["The moments are spins alone, and a site's is that within a sphere whose radius is about 0.4 of its atom's shortest bond.", "A label such as La1 counts that element's sites, in the structure's order.", "The values with spin–orbit coupling rest on a further run, with no atom moved and the spins started along c. All the others leave it out.", "The polarisation is averaged over about 0.1 eV.", "r²SCAN can give a metal moments that are too large, or that the real one lacks, and can choose the wrong order."], "caution": "Some of these results are doubtful; see the notes after them.", "structure": {"cell": {"a": 8.849, "c": 13.557}, "sites": [["La", "4c", 0, 0, 0], ["La", "16l", 0.1695, 0.6695, 0.1537], ["In", "8h", 0.3736, 0.8736, 0], ["Sn", "4a", 0, 0, 0.25]], "relaxed_in": "r²SCAN", "starting_structure": "a calculated one from the Alexandria database"}, "values": {"magnetic_order": "ferromagnetic", "kind_of_order_is_decided_in_this_method": false, "net_moment_μB_per_formula_unit": 0.29, "magnetisation_T": 0.013, "site_moments_μB": {"La1": -0.13, "La2": 0.05}, "spin_polarisation_at_fermi_level_percent": 6, "with_spin_orbit": {"net_spin_moment_μB_per_formula_unit": 0.36}, "without_it_on_the_same_k_points": {"net_spin_moment_μB_per_formula_unit": 0.36}, "list_of_orders": [{"order": "parallel spins (0.2 μB on La)", "energy_meV_per_magnetic_atom": 0}, {"order": "parallel spins", "energy_meV_per_magnetic_atom": 1.2}, {"order": "no moments", "energy_meV_per_magnetic_atom": 85}]}, "ground_state": {"method": "r²SCAN", "program": "dft", "energy_above_hull_meV_per_atom": 7}, "notes_on_the_results": {"notes": ["By their coarse meshes of k-points, the list's energies can be several meV off.", "The magnetic order is undecided, since the runs disagree on how the lowest states rank. One of them has a net moment of 0.6 μB per formula unit, and the values are for another.", "This is the lowest state found from 16 collinear starts. The list's distances and energies, per magnetic atom, are from rougher runs with fewer k-points, on the structure relaxed from parallel spins. With the two compared states relaxed and with the full k-points, the best other state lies 60 meV per magnetic atom higher. The list leaves out further states, from +38 up. The atoms that count as magnetic here are 1/5 of the La."]}}